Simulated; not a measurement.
{"formula": "BaPdScSe3", "space_group": "P2_1/m", "property": "relaxed structure and formation energy", "method": {"name": "r²SCAN+rVV10", "program": "dft"}, "notes": ["A learned potential took the relaxation's first steps, and DFT finished it. No distortion of lower symmetry was looked for, except any that an order of spins or orbitals brings, so the crystal may be unstable against one.", "The hull is built from a list of measured and predicted phases of these elements, in the same method. Most of those were relaxed by a learned potential and then loosely by DFT, which in a few left the potential's cell as it was.", "In our tests the cohesive energies of 22 transition metals missed by 0.4 eV per atom on average, and a compound carries its elements' errors in proportion.", "The states at the Fermi level are averaged over about 0.1 eV.", "A label such as Se1 counts that element's sites, in the structure's order.", "Our list of phases has no other structure of this formula, so none was compared."], "structure": {"cell": {"a": 8.36, "b": 4.033, "c": 9.325, "beta": 107.25}, "sites": [["Ba", "2e", 0.2101, 0.25, 0.2491], ["Pd", "2e", 0.0972, 0.25, 0.5774], ["Sc", "2e", 0.6809, 0.25, 0.1543], ["Se", "2e", 0.1091, 0.25, 0.8689], ["Se", "2e", 0.544, 0.25, 0.8511], ["Se", "2e", 0.7445, 0.25, 0.4553]], "relaxed_in": "r²SCAN+rVV10", "before_relaxation": {"source": "a calculated one from the Alexandria database", "space_group": "P2_1/m", "cell": {"a": 8.443, "b": 4.09, "c": 9.418, "beta": 107.19}, "sites": [["Ba", "2e", 0.2088, 0.25, 0.2488], ["Pd", "2e", 0.0957, 0.25, 0.5818], ["Sc", "2e", 0.6811, 0.25, 0.1553], ["Se", "2e", 0.1108, 0.25, 0.8697], ["Se", "2e", 0.544, 0.25, 0.8516], ["Se", "2e", 0.7484, 0.25, 0.455]]}}, "values": {"formation_energy_eV_per_atom": -1.661, "energy_above_hull_meV_per_atom": 59, "cohesive_energy_eV_per_atom": 4.83, "band_gap_eV": 0.0, "states_at_fermi_level_per_eV_per_atom": 0.44, "unenhanced_sommerfeld_coefficient_mJ_per_K2_per_mol_of_atoms": 1.03, "density_g_per_cm3": 5.81, "volume_Å3_per_atom": 25.02, "magnetic_order": "none", "dimensions_of_bonding": 3, "is_polar": false, "nearest_neighbours_Å": {"Pd–Se": 2.48, "Sc–Se": 2.7, "Ba–Se": 3.21}, "neighbours": {"Ba": "7 Se at 3.21 to 3.39 Å", "Pd": "4 Se (2 at 2.48, 1 at 2.69 and 1 at 2.83 Å), 2 Pd at 2.72 Å and 2 Sc at 3.32 Å", "Sc": "6 Se (1 at 2.70, 3 at 2.72 and 2 at 2.75 Å) and 2 Pd at 3.32 Å [ScSe₆ octahedron, angles 85 to 99°]", "Se1": "1 Pd at 2.69 Å, 2 Sc at 2.72 Å and 3 Ba (2 at 3.26 and 1 at 3.39 Å)", "Se2": "3 Sc (1 at 2.72 and 2 at 2.75 Å) and 2 Ba at 3.21 Å", "Se3": "3 Pd (2 at 2.48 and 1 at 2.83 Å), 1 Sc at 2.70 Å and 2 Ba at 3.35 Å"}, "shortest_distances_of_other_pairs_Å": {"Ba–Pd": 3.46}, "lowest_mixture_of_other_formulas": [{"formula": "BaSc2Se4", "space_group": "Pnma", "share_of_atoms": 0.583, "formation_energy_eV_per_atom": -2.143, "structure_is_by_analogy": true}, {"formula": "Pd7Se4", "space_group": "P2_12_12", "share_of_atoms": 0.204, "formation_energy_eV_per_atom": -0.303, "structure_is_from": "the Materials Project"}, {"formula": "BaSe", "space_group": "Fm-3m", "share_of_atoms": 0.167, "formation_energy_eV_per_atom": -2.395, "structure_is_from": "the Materials Project"}, {"formula": "Pd4Se", "space_group": "P-42_1c", "share_of_atoms": 0.046, "formation_energy_eV_per_atom": -0.178, "structure_is_from": "the Materials Project"}], "energy_above_that_mixture_meV_per_atom": 59}, "notes_on_the_results": {"notes": ["Through its 7 Se, Ba shares faces with 2 Ba, edges with 2 Ba, 3 Pd and 4 Sc, and corners with 3 Pd and 6 Sc. Through its 4 Se, Pd shares edges with 3 Ba, 2 Pd and 2 Sc, and corners with 3 Ba, 2 Pd (Pd–Se–Pd 109°) and 1 Sc. Through its 6 Se, Sc shares edges with 4 Ba, 2 Pd and 4 Sc, and corners with 6 Ba and 1 Pd.", "The formation energy is relative to bcc Ba, fcc Pd (ferromagnetic in r²SCAN+rVV10, unlike the real metal; the moments lower that metal by about 10 meV per Pd atom), hcp Sc (ferromagnetic in r²SCAN+rVV10, unlike the real metal; the moments lower that metal by about 40 meV per Sc atom) and trigonal Se.", "No lower state came from starting with parallel or opposed spins. The first, coarse run had moments, which died in the relaxation."], "on_the_method": {"known_error": "On compounds with a large volume per atom in our tests, it missed measured formation enthalpies by 0.06 eV per atom and volumes by 1.7% on average. Its competing phases and elements may have used any of our builds. Put on one zero, their energies agreed within 0.13 meV per atom in nine of ten, but about one magnetic run in fifty ended in another state."}}, "run_times": {"relaxation_and_ground_state": ["The learned potential PET-MAD, first guess at the structure, which DFT may not use (12 atoms): 15 s on 4 vCPUs (AMD EPYC).", "r²SCAN+rVV10 single point (12 atoms, 36 k-points, spin-polarised): 18 s on 4 vCPUs (Intel Xeon).", "r²SCAN+rVV10 single point, 12 runs: from 6 s (12 atoms, 120 k-points, light settings) to 34 s (24 atoms, 60 k-points, spin-polarised, light settings) on 16 vCPUs (AMD EPYC), summing to 3.6 min.", "r²SCAN+rVV10 relaxation, 2 runs (12 atoms, 144 k-points, spin-polarised, 8 steps): 44 to 47 s each on 16 vCPUs (AMD EPYC).", "r²SCAN+rVV10 single point with band energies (12 atoms, 160 k-points, bands at 213 k-points): 20 s on 16 vCPUs (AMD EPYC).", "Together these used 90 vCPU-minutes."]}}